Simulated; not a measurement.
{"formula": "SrHfTaIr2", "space_group": "I-4m2", "property": "optical response and colour of a metal", "method": {"name": "r²SCAN", "program": "dft", "known_error": "In our tests on 21 metals, its reflectance near 633 nm missed the measured one by 4 percentage points in the median, but by 19 to 28 in copper, TiN and AuAl₂, and in an earlier test by 38 in VN."}, "notes": ["The spectrum is that of independent particles, without local fields or spin–orbit coupling. The free electrons' damping isn't calculated, but taken as 0.1 eV. The transitions between bands are smeared by 0.1 eV, and their lifetimes, which would smooth peaks and dips, are left out.", "A reflectance is a flat surface's at normal incidence, and the colour is that of its mirror reflection in daylight. They and ε are means over polarisations. The film is free-standing and has that mean ε, and the sunlight is AM1.5G. The sphere is far smaller than the wavelength, and a value for a range is a mean over photon energy.", "The lowest plasmon is taken as the first energy at which ε₁ rises through zero with an ε₂ under 2, or under 5 if that zero is sharp. The strongest peak of energy loss can lie far higher. Over 8 eV ε₁ often grazes zero, so the plasmon can be many eV wide, and another zero could have counted. Its energy hasn't been tested against measurement."], "values": {"unscreened_plasma_energy_of_free_electrons_eV": 3.1, "polarisation_of_plasmon_and_onset": "none, as they are those of the mean ε", "lowest_plasmon_eV": 13.76, "interband_onset_eV": null, "reflectance_percent": {"450 nm": 40, "550 nm": 40, "633 nm": 45, "650 nm": 46}, "permittivity_at_633_nm": {"ε1": 2.5, "ε2": 14}, "interband_ε2": {"0.5 eV": 55, "0.75 eV": 44, "1 eV": 22, "1.25 eV": 15, "1.5 eV": 13, "2 eV": 14, "3 eV": 10, "5 eV": 9.7}, "colour_CIELAB": {"L*": 70, "a*": 3, "b*": 2, "C*": 4}, "sunlight_absorbed_by_an_opaque_piece_percent": 51, "daylight_through_a_10_nm_film_percent": 35, "width_of_hyperbolic_range_eV": 0.0, "absorption_of_a_small_sphere_in_water_um2_per_um3": {"400 to 700 nm": 15, "700 to 1350 nm": 7.9}, "mean_interband_ε2_from_800_to_2500_nm": 28}, "structure": {"cell": {"a": 4.499, "c": 10.806}, "sites": [["Sr", "2a", 0, 0, 0], ["Hf", "2c", 0, 0.5, 0.25], ["Ta", "2d", 0, 0.5, 0.75], ["Ir", "4e", 0, 0, 0.3771]], "relaxed_in": "r²SCAN", "starting_structure": "a calculated one from the Alexandria database"}, "ground_state": {"method": "r²SCAN", "program": "dft", "energy_above_hull_meV_per_atom": 24, "magnetic_order": "none"}, "notes_on_the_results": {"notes": ["The free electrons' plasma energy is 3.10 eV (3.1 across c and 3.2 along c). The mean ε₁ first rises through zero at 1.31 eV, but with an ε₂ of 14 that is too damped to count as a plasmon. The lowest zero that is sharp, or has little loss, is the plasmon at 13.76 eV.", "Up to 8 eV, the mean ε₂ of the transitions between bands has a local peak of 13 at 4.1 eV. It is already over 1 at 0.3 eV, the lowest energy that is looked at, so no onset is given. A clear window, in which it stays under 1 just above the plasmon, is looked for only where the plasmon lies under 5 eV.", "At 633 nm, by axis, ε is 4.9 + 12i across c and −2.3 + 20i along c. Depending on the polarisation, it reflects 39% across c and 56% along c, a contrast of 17 points.", "The absorption of a small sphere of it in water has no strong, clear peak between 0.5 and 5 eV, but rises to 47 μm² per μm³ by 5 eV. The sphere's plasmon needs ε₁ near −3.5 and a small ε₂.", "From 4.46 eV to 5.26 eV, ε₁ is negative for one polarisation and positive for another, and that is the widest of several such stretches. But to count as hyperbolic it has to be larger in size than ε₂ in both, and no such range is 0.05 eV wide. Within that stretch it comes nearest at 4.96 eV, where ε is 1.5 + 11i across c and −1.2 + 8.4i along c."]}, "run_times": {"this_property": ["r²SCAN single point with independent-particle optics (5 atoms, 576 k-points, 99 bands, k·p interpolation between the k-points): 83 s on 4 vCPUs (AMD EPYC)."]}}